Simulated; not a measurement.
{"formula": "BaTeCl6", "space_group": "C2/m", "property": "relaxed structure and formation energy", "method": {"name": "r²SCAN+rVV10", "program": "dft"}, "notes": ["The values with spin–orbit coupling rest on a further run, with no atom moved. All the others leave it out.", "The hull is built from a list of measured and predicted phases of these elements, in the same method. Most of those were relaxed by a learned potential and then loosely by DFT, which in a few left the potential's cell as it was.", "A label such as Cl1 counts that element's sites, in the structure's order.", "The formation energy is relative to bcc Ba, trigonal Te and Cl₂ molecules.", "Our list of phases has no other structure of this formula, so none was compared.", "The gap of a halide in r²SCAN+rVV10 is typically 25 to 35% too narrow, by our tests.", "With spin–orbit coupling a gap in r²SCAN+rVV10 is usually too narrow, so it needn't be nearer the real one than the gap without."], "structure": {"cell": {"a": 7.923, "b": 9.616, "c": 6.127, "beta": 104.57}, "sites": [["Ba", "2a", 0, 0, 0], ["Te", "2d", 0, 0.5, 0.5], ["Cl", "4i", 0.1995, 0, 0.5756], ["Cl", "8j", 0.1245, 0.3203, 0.8007]], "relaxed_in": "r²SCAN+rVV10", "before_relaxation": {"source": "a calculated one from the Alexandria database", "space_group": "C2/m", "cell": {"a": 7.801, "b": 11.478, "c": 6.265, "beta": 106.55}, "sites": [["Ba", "2a", 0, 0, 0], ["Te", "2d", 0, 0.5, 0.5], ["Cl", "4i", 0.2155, 0, 0.6271], ["Cl", "8j", 0.1572, 0.3443, 0.7833]]}}, "values": {"formation_energy_eV_per_atom": -1.572, "energy_above_hull_meV_per_atom": 66, "cohesive_energy_eV_per_atom": 3.15, "band_gap_eV": 2.22, "gap_is_direct": false, "least_direct_gap_eV": 2.34, "density_g_per_cm3": 3.51, "volume_Å3_per_atom": 28.24, "magnetic_order": "none", "formation_energy_with_spin_orbit_eV_per_atom": -1.565, "band_gap_with_spin_orbit_eV": 1.98, "least_direct_gap_with_spin_orbit_eV": 1.98, "dimensions_of_bonding": 3, "is_polar": false, "nearest_neighbours_Å": {"Te–Cl": 2.54, "Ba–Cl": 3.37}, "neighbours": {"Ba": "12 Cl at 3.37 to 3.54 Å", "Te": "6 Cl at 2.54 Å [TeCl₆ octahedron, angles 85 to 95°]", "Cl1": "1 Te at 2.54 Å and 2 Ba at 3.37 and 3.48 Å", "Cl2": "1 Te at 2.54 Å and 2 Ba at 3.39 and 3.54 Å"}, "lowest_mixture_of_other_formulas": [{"formula": "TeCl4", "space_group": "C2/c", "share_of_atoms": 0.625, "formation_energy_eV_per_atom": -0.803, "structure_is_from": "the Materials Project"}, {"formula": "BaCl2", "space_group": "Pnma", "share_of_atoms": 0.375, "formation_energy_eV_per_atom": -3.03, "structure_is_from": "the Materials Project"}], "energy_above_that_mixture_meV_per_atom": 66}, "notes_on_the_results": {"notes": ["DFT reaches this structure both by itself and after a learned potential has taken the relaxation's first steps. No distortion of lower symmetry was looked for, except any that an order of spins or orbitals brings, so the crystal may be unstable against one.", "Through its 12 Cl, Ba shares faces with 2 Te, edges with 6 Ba, and corners with 6 Te. Through its 6 Cl, Te shares faces with 2 Ba, and corners with 6 Ba.", "The crystal's strongest bonds, judged by their lengths, formed layers before its relaxation, and now form a three-dimensional network. A bond that joins them, Ba–Cl, has shortened from 4.46 to 3.54 Å.", "No moments survive from a start with parallel spins.", "The band gap is indirect, from a point near k = (0.53, 0, 0.26) to the zone-boundary point k = (0, 0, 0.5). The least direct gap lies at a point near k = (0.51, 0, 0.26). Here k is in the reciprocal axes of the conventional cell."], "on_the_method": {"known_error": "On compounds with a large volume per atom in our tests, it missed measured formation enthalpies by 0.06 eV per atom and volumes by 1.7% on average. Its competing phases and elements may have used any of our builds. Put on one zero, their energies agreed within 0.13 meV per atom in nine of ten, but about one magnetic run in fifty ended in another state."}}, "run_times": {"relaxation_and_ground_state": ["The learned potential PET-MAD, first guess at the structure, which DFT may not use (8 atoms): 13 s on 4 vCPUs (AMD EPYC).", "r²SCAN+rVV10 single point, 3 runs (8 atoms): from 10 s (36 k-points) to 23 s (36 k-points, spin-polarised) on 4 vCPUs (Intel Xeon), summing to 54 s.", "r²SCAN+rVV10 relaxation, 4 runs (8 atoms): from 7 s (36 k-points, 2 steps) to 25 s (40 k-points, 8 steps) on 4 vCPUs (Intel Xeon), summing to 59 s.", "r²SCAN+rVV10 relaxation (8 atoms, 160 k-points, 6 steps): 8 s on 16 vCPUs (AMD EPYC).", "r²SCAN+rVV10 single point with band energies (8 atoms, 40 k-points, bands at 90 k-points): 7 s on 16 vCPUs (Intel Xeon).", "r²SCAN+rVV10 single point with band energies, 3 runs (8 atoms, 40 k-points): from 14 s (bands at 15 k-points) to 23 s (bands at 40 k-points) on 4 vCPUs (Intel Xeon), summing to 52 s.", "r²SCAN+rVV10+SOC single point with band energies, 2 runs (8 atoms, 36 k-points): 8 s (bands at 11 k-points) and 17 s (with a search for the band edges over many further k-points) on 16 vCPUs (Intel Xeon).", "Together these used 23 vCPU-minutes."]}}